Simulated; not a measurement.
{"film": "amorphous In–Ga oxide (In:Ga = 1:2)", "defect": "an oxygen vacancy", "method": "Plane-wave PAW DFT in VASP 6.6.1, with the potentials In_d, Ga_d_GW, Zn, O and H, at 450 eV, in a periodic amorphous cell of about 72 metal atoms, made self-consistent at the one k-point (¼, ¼, ¼). Each run begins with a rough one in PBEsol, which in a charged cell gives a BRMIX warning, as it starts from neutral atoms. Every run is a single point at a structure that r²SCAN relaxed in our DFT code, in a cell that a learned potential had quenched. A defect's structure is a minimum from a search about one site. It needn't be the lowest there, nor its charge the stable one. The cell has one defect for about 100 O, and a uniform background cancels any charge. Its O are matched to the perfect film's by the least movement, which also names any vacant site, and a distance from the defect is from the nearest of that site and its H. The O K edge is the absorption of X-rays by one O's 1s electron, in the dipole approximation, as the mean of three polarisations. The cell is made self-consistent, without spin, with a whole 1s electron or half of one taken from that O and from the cell, in the meta-GGA r²SCAN or LAK. With that density held, the empty levels are found at four special k-points. A line's energy is its level, plus the cost in total energy of the whole hole in the same functional, plus one constant for each method, which puts crystalline ZnO's highest peak at 537.6 eV, the median of seven published spectra, which span 1.1 eV. Lines are Gaussians, 1 eV wide at half height, and there are no vibrations or excitations of a second electron. Everything is for 528 to 548 eV. The edge is where the cross-section first reaches 0.25 Mb, the mean energy is weighted by it, and a peak is a maximum that stands out by 3% of the highest. An initial-state shift is the depth of r²SCAN's 1s level with no hole, less the mean in the perfect cell. For that, the levels of the half of the atoms that lie furthest from the defect are aligned with the perfect cell's. The O is the hydroxyl's, or at a vacancy the one within 4 Å whose level the vacancy changes most, up or down. It's compared with the O at the same site of the perfect film. A film's spectrum would be the mean over all its O. In, Ga and Zn count as bonded to O within 2.65, 2.35 and 2.5 Å, and to H within 2.45, 2.2 and 2.25, and H to O within 1.3.", "film's_making": "The film is modelled by 8 cubic, periodic and stoichiometric cells of 180 atoms, with no surface and no hydrogen of their own. A learned potential cooled each from a melt, at 10 K/ps from 1,900 to 700 K, at no pressure. r²SCAN relaxed the cells to zero pressure, though a cube keeps a shear stress of about 1 GPa, and aged them: it put a vacancy (neutral, and +2) or a proton at each O, or a hydride beside each metal atom, relaxed, undid that and relaxed again, and kept any form that was over 0.04 eV lower with no O–O or metal–metal bond. A wider search can still find lower ones. A sputtered or ALD film isn't made so, and its structure may differ.", "known_errors": "At three sites in r²SCAN with a whole hole, a 3×3×3 mesh in place of the four k-points changed the cross-section by 1% on average, and moved the edge and peaks by at most 0.1 eV, though a faint peak can come or go. No larger cell was tried, and no second code has repeated a spectrum.", "lab_check": "Six measured peaks of crystalline β-Ga₂O₃, In₂O₃ and Mg(OH)₂ were compared with our nearest ones. On the scale that we had fixed beforehand, from the highest peaks of ZnO and MgO, r²SCAN's with a whole hole were 1.0 eV off on average, or 30% of the peaks' spacing, which misses our bar of 15%. That matched different peaks of MgO, so after seeing the spectra we set the scale here on ZnO alone. On it the miss is 0.5 eV (15%) with a whole hole in either functional, which is no fresh test. Half a hole does as well on the oxides, but gives no separate first peak in the hydroxide. The heights weren't checked, and we found no measured spectrum of a film like these or of a defect.", "series": "O K edges: oxygen vacancies in amorphous In–Ga oxide (In:Ga = 1:2)", "cell": {"name": "cell 5, site 80", "atoms_with_no_defect": "In24 Ga48 O108", "side_Å": 13.04, "film's_density_g/cm³": 5.82}, "charge": "0", "metals_about_the_vacant_site_in_the_perfect_film": "In3Ga", "atoms_within_4_Å_of_the_defect_or_described_below,_by_their_numbers_in_this_cell,_xyz_in_Å": "the vacant site: 0.00 0.00 0.00; Ga 41: 1.24 -0.14 1.29; In 20: 1.02 0.42 -1.61; In 9: -1.13 -1.58 -0.44; O 136: -2.23 0.26 -0.29; O 152: -0.28 0.77 2.25; O 147: 2.69 -0.13 -0.07; In 17: -1.80 1.84 1.01; O 167: 0.19 -2.21 -2.00; O 81: -0.70 1.05 -2.78; O 134: 1.70 -1.85 1.87; O 156: 1.87 2.33 -0.96; O 83: -0.07 3.14 1.08; O 122: -0.55 -3.35 0.57; O 158: 2.29 1.29 2.23; In 16: -2.68 0.48 -2.34; O 90: -2.98 -2.17 0.55; Ga 70: 0.94 2.57 2.54; O 159: -2.39 -1.68 -2.48; Ga 61: 0.84 3.75 -0.47", "about_this_form": ["In r²SCAN this form's highest filled level lies 0.3 to 0.7 eV under the conduction edge. "], "O": "atom 152", "is": "the most changed O within 4 Å", "neighbours_(and_how_many_O_each_metal_has)": "Ga at 2.02 Å (4 O), In at 2.10 Å (5 O), Ga at 2.20 Å (5 O), In at 2.23 Å (5 O)", "from_the_defect_Å": 2.4, "in_the_perfect_film": "In at 2.06 Å (5 O), Ga at 2.06 Å (5 O), Ga at 2.07 Å (5 O), In at 2.23 Å (6 O)", "moved_from_there_Å": 0.18, "initial-state_shift_in_r²SCAN_eV": 0.69, "of_which_the_change_from_the_perfect_film_eV": 0.32, "absorption_in_the_perfect_film": {"cross-section_in_Mb_at_every_0.5_eV_from_528_eV": {"r²SCAN, whole hole": "0.00 0.00 0.00 0.00 0.00 0.00 0.03 0.09 0.25 0.55 0.95 1.16 1.12 1.02 0.88 0.69 0.53 0.46 0.47 0.53 0.54 0.54 0.62 0.64 0.60 0.63 0.69 0.68 0.62 0.49 0.41 0.40 0.41 0.41 0.39 0.35 0.31 0.27 0.29 0.35 0.39", "r²SCAN, half a hole": "0.00 0.00 0.00 0.00 0.00 0.01 0.05 0.13 0.28 0.53 0.85 1.19 1.26 1.08 0.96 0.89 0.71 0.56 0.57 0.60 0.57 0.63 0.73 0.74 0.75 0.80 0.86 0.85 0.73 0.59 0.52 0.52 0.52 0.50 0.46 0.39 0.33 0.32 0.36 0.42 0.45", "LAK, whole hole": "0.00 0.00 0.00 0.00 0.00 0.01 0.04 0.11 0.28 0.60 0.98 1.13 1.06 0.97 0.83 0.64 0.51 0.46 0.47 0.51 0.50 0.51 0.58 0.60 0.56 0.58 0.63 0.65 0.61 0.50 0.42 0.41 0.42 0.41 0.38 0.34 0.30 0.27 0.29 0.35 0.40"}, "peaks_in_eV_(and_Mb)": {"r²SCAN, whole hole": "533.6 (1.16), 539.3 (0.65), 541.2 (0.69)", "r²SCAN, half a hole": "533.8 (1.28), 541.2 (0.87)", "LAK, whole hole": "533.5 (1.13), 539.3 (0.60), 541.4 (0.65)"}, "edge_eV": {"r²SCAN, whole hole": 532.01, "r²SCAN, half a hole": 531.91, "LAK, whole hole": 531.93}, "mean_energy_eV": {"r²SCAN, whole hole": 538.6, "r²SCAN, half a hole": 538.79, "LAK, whole hole": 538.58}}, "absorption_with_the_defect": {"cross-section_in_Mb_at_every_0.5_eV_from_528_eV": {"r²SCAN, whole hole": "0.00 0.00 0.00 0.00 0.00 0.01 0.06 0.22 0.46 0.85 1.20 1.16 0.96 0.81 0.70 0.61 0.51 0.51 0.54 0.57 0.56 0.54 0.56 0.59 0.61 0.64 0.64 0.58 0.51 0.41 0.34 0.34 0.37 0.38 0.36 0.33 0.29 0.27 0.28 0.32 0.37", "r²SCAN, half a hole": "0.00 0.00 0.00 0.00 0.00 0.03 0.13 0.29 0.53 0.86 1.16 1.38 1.23 0.89 0.77 0.69 0.68 0.66 0.66 0.65 0.64 0.66 0.70 0.72 0.77 0.81 0.79 0.72 0.59 0.46 0.41 0.45 0.47 0.45 0.41 0.37 0.32 0.31 0.33 0.37 0.42", "LAK, whole hole": "0.00 0.00 0.00 0.00 0.00 0.01 0.09 0.26 0.48 0.87 1.20 1.10 0.90 0.76 0.67 0.58 0.49 0.50 0.54 0.56 0.53 0.50 0.52 0.55 0.57 0.60 0.60 0.56 0.50 0.41 0.34 0.34 0.38 0.38 0.36 0.33 0.29 0.27 0.28 0.33 0.37"}, "peaks_in_eV_(and_Mb)": {"r²SCAN, whole hole": "533.2 (1.23), 540.7 (0.65), 544.3 (0.38)", "r²SCAN, half a hole": "533.6 (1.39), 540.5 (0.81), 543.9 (0.47)", "LAK, whole hole": "533.1 (1.21), 537.4 (0.56), 540.8 (0.60), 544.3 (0.38)"}, "edge_eV": {"r²SCAN, whole hole": 531.58, "r²SCAN, half a hole": 531.39, "LAK, whole hole": 531.48}, "mean_energy_eV": {"r²SCAN, whole hole": 538.24, "r²SCAN, half a hole": 538.3, "LAK, whole hole": 538.23}}, "change_from_the_perfect_film_eV": {"edge": {"r²SCAN, whole hole": -0.43, "r²SCAN, half a hole": -0.52, "LAK, whole hole": -0.45}, "mean energy": {"r²SCAN, whole hole": -0.36, "r²SCAN, half a hole": -0.49, "LAK, whole hole": -0.35}}, "run_times": ["r²SCAN ground state, with core levels and field gradients, in VASP, 2 runs (179 to 180 atoms): 662 to 675 s each on 16 vCPUs (AMD EPYC, Intel Xeon).", "r²SCAN single point with a core hole, and its absorption at that density, in VASP, 2 runs (179 to 180 atoms): 2,249 to 3,148 s each on 16 vCPUs (Intel Xeon).", "r²SCAN single point with half a core hole, and its absorption at that density, in VASP, 2 runs (179 to 180 atoms): 2,474 to 2,686 s each on 16 vCPUs (AMD EPYC).", "LAK single point with a core hole, and its absorption at that density, in VASP, 2 runs (179 to 180 atoms): 2,367 to 3,163 s each on 16 vCPUs (AMD EPYC).", "LAK ground state, with core levels and field gradients, in VASP, 2 runs (179 to 180 atoms): 1,024 to 1,090 s each on 16 vCPUs (AMD EPYC)."]}